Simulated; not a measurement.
{"material": "amorphous SiO₂/largely crystalline HfO₂ with an oxide layer of 75% La and 25% Sn", "family": "dipole layers between amorphous silica and largely crystalline hafnia", "design": {"dopant": "Sn", "codopant": "La", "share": 75}, "added_cations_1e14_per_cm2": {"La": 5.44, "Sn": 1.81}, "method": "Learned potentials made this structure. NEP89 quenched the two films, and PET-MAD relaxed them, and then, with every mass set to 25 u, melted the middle of the stack at 5000 K, held it at 3200 K for 4.5 ps, cooled it to 1400 K in 9 ps and then to 100 K, and relaxed it. r²SCAN at 500 eV (PAW, Γ point, dipole correction) then relaxed it for up to 12 steps, towards 0.12 eV/Å. Atoms tagged 0 stayed where the potentials put them, and those tagged 2 moved as one body. The undoped stacks' and crystalline oxides' values were calculated beforehand in the DFT code, with the same PAW files. A threshold shift is the vacuum step of a blank, which is the same stack with a layer of HfO₂, less this stack's.", "check_against_measurements": "This method missed its check: for six elements, differences between mean shifts were 0.32 V off, where 0.25 was allowed and predicting no change gives 0.44. That supports a large change's direction, and not its size. The other quantities are unchecked. No measured shift was compared for Sn.", "limits": "There is no silicon channel, gate metal or fixed charge, and the layer was put at the interface by hand. The potentials have no explicit long-range electrostatics. PET-MAD's energies favour large dipoles more than r²SCAN's do, so it probably exaggerates differences between layers. The slab's free faces can set its gap. The melt's height is fixed by an assumed volume for each oxide, which the added thickness mostly repeats.", "note": "This is one small glass. Its step scatters from glass to glass by 0.6 to 1.2 V, depending on the layer, so only the mean of many is a prediction. A state's shares are as the DFT code divides it among the atoms, and another division would give other shares.", "zero_of_the_shifts": "The blank only adds HfO₂ to HfO₂, which should shift nothing, yet its vacuum step lies 0.26 ± 0.05 V from that of the stack with no layer, for an unknown cause. So the zero of these shifts is unsure by about that much, and those from the blank were mostly more negative than the measured ones.", "threshold_shift_of_all_cells_V": {"mean": -0.511, "standard_error": 0.065, "cells": 123, "mean_from_the_stack_with_no_layer": -0.237}, "r2SCAN": {"vacuum_step_hafnia_less_silica_eV": -1.772, "slab_gap_eV": 3.003, "highest_filled_state_shares": {"O": 0.95, "Si": 0.0, "Hf": 0.04, "La": 0.01, "Sn": 0.0}, "lowest_empty_state_shares": {"O": 0.55, "Si": 0.01, "Hf": 0.08, "La": 0.02, "Sn": 0.33}, "threshold_shift_V": 0.127, "largest_force_left_eV_per_angstrom": 1.127, "dopants": {"La": {"effective_coordination_number": 5.56, "oxygen_bond_angstrom": 2.439, "share_of_its_oxygens_on_Si": 0.5, "share_of_its_oxygens_on_Hf": 0.54}, "Sn": {"effective_coordination_number": 4.49, "oxygen_bond_angstrom": 2.021, "share_of_its_oxygens_on_Si": 0.33, "share_of_its_oxygens_on_Hf": 0.67}}, "Si_O_Si_bridges": 40, "oxygens_on_one_Si": 16, "O_O_bonds": 0}, "structure_from_the_learned_potentials": {"cell_angstrom": [10.5, 10.5, 29.0], "elements": "O Si Si O O Si Si O O Si O O Si O O O O O Si O O O O O O O O O Si O O Si O O O Si Si O O O Si O O O Si O O Si O O Si Si Si O Si O O O O Si O O Si Si Si O Si Si O O O O O O Hf O Hf Hf O O O O Hf Hf O Hf O O O O O O Hf Hf O O Hf Hf O O Hf O O Hf Hf O O O O Hf Hf O O Hf O O Hf O O O O O Hf O O Hf O Hf O Hf O O O O Hf O O O Hf O O O O Hf La Sn O O O O O Sn O O La O La La O O O O O La La", "tags": "011101000001011010001111010101010000000011110111101000111001010111011001112211222121221112221211221122122221111211211122121212111222221211221121111111111111111111111", "positions_angstrom": [[0.079, 10.281, 7.431], [6.366, 2.628, 13.62], [7.174, 5.77, 10.66], [0.717, 3.475, 9.539], [1.404, 2.57, 7.227], [7.054, 3.302, 8.903], [5.028, 10.358, 6.795], [2.867, 2.865, 5.117], [10.083, 4.404, 7.451], [9.795, 4.608, 5.839], [2.537, 8.238, 8.199], [8.564, 3.137, 9.474], [1.362, 2.436, 5.606], [8.914, 9.122, 11.683], [4.426, 0.428, 10.658], [9.0, 10.304, 5.272], [7.859, 7.13, 10.13], [5.268, 10.115, 8.374], [1.043, 3.939, 8.027], [8.203, 4.44, 5.488], [8.599, 9.264, 9.017], [5.694, 6.295, 11.281], [10.14, 2.433, 11.71], [2.171, 8.103, 15.339], [4.459, 1.349, 6.492], [0.412, 9.806, 14.072], [0.972, 0.906, 5.215], [4.323, 8.256, 10.135], [0.024, 10.211, 5.794], [3.173, 7.524, 17.683], [4.045, 9.175, 6.262], [5.044, 1.941, 10.905], [6.815, 3.069, 7.271], [0.403, 8.743, 5.272], [2.076, 5.134, 7.632], [9.358, 0.05, 8.483], [3.682, 5.298, 7.854], [0.218, 3.483, 5.079], [10.279, 6.094, 5.389], [7.656, 1.917, 5.152], [4.276, 6.7, 10.579], [1.04, 7.67, 12.819], [5.703, 1.836, 14.955], [3.909, 3.037, 11.034], [0.621, 7.326, 6.012], [3.965, 5.622, 9.41], [5.953, 1.826, 12.261], [5.123, 9.668, 9.929], [6.552, 9.395, 10.613], [2.228, 7.192, 5.802], [0.838, 8.304, 14.369], [4.264, 2.882, 5.963], [7.805, 0.562, 6.017], [8.265, 0.832, 7.562], [9.941, 2.614, 10.136], [6.056, 2.273, 9.642], [6.767, 4.843, 9.378], [6.435, 10.212, 6.013], [4.238, 3.925, 7.22], [1.488, 6.537, 11.682], [4.31, 6.599, 7.1], [0.722, 9.278, 9.808], [3.308, 7.849, 6.811], [1.993, 4.0, 16.087], [1.082, 7.998, 8.926], [9.929, 1.038, 9.635], [7.058, 3.302, 5.7], [8.019, 8.717, 10.434], [3.164, 6.49, 11.758], [5.545, 3.432, 5.084], [0.199, 7.421, 7.597], [7.956, 5.206, 11.934], [1.47, 7.168, 19.444], [3.968, 3.562, 20.37], [4.161, 3.734, 22.395], [0.279, 3.736, 23.87], [5.227, 8.928, 19.636], [8.526, 6.771, 16.518], [5.576, 5.488, 21.913], [3.047, 5.483, 22.107], [2.721, 0.232, 23.918], [4.522, 0.216, 20.296], [6.824, 1.983, 23.496], [10.461, 5.551, 19.643], [8.298, 5.484, 22.108], [6.825, 8.982, 23.496], [4.103, 7.293, 20.26], [3.334, 1.972, 18.584], [5.348, 8.945, 17.65], [7.97, 7.232, 23.92], [5.53, 3.736, 23.868], [5.574, 1.986, 21.91], [3.14, 5.839, 19.018], [1.576, 8.981, 23.497], [2.812, 1.641, 13.47], [9.521, 7.305, 20.316], [1.575, 5.482, 23.498], [4.162, 7.234, 22.397], [9.428, 3.945, 20.243], [0.424, 1.855, 18.863], [1.575, 1.983, 23.496], [0.28, 0.236, 23.869], [6.039, 1.885, 17.741], [9.413, 3.734, 22.396], [9.412, 7.235, 22.396], [0.279, 7.238, 23.872], [0.325, 1.987, 21.912], [8.504, 8.562, 17.666], [4.714, 9.841, 15.169], [8.284, 8.804, 19.552], [6.552, 5.421, 19.593], [3.048, 8.982, 22.108], [9.021, 0.938, 17.047], [0.533, 1.034, 17.063], [7.971, 0.232, 23.918], [6.718, 3.431, 19.825], [5.126, 2.045, 19.551], [1.662, 4.459, 19.637], [2.72, 7.23, 23.92], [3.047, 1.985, 22.107], [7.723, 5.665, 18.061], [8.297, 8.984, 22.108], [3.629, 1.109, 15.105], [2.721, 3.733, 23.921], [10.249, 6.17, 17.712], [9.411, 0.234, 22.395], [1.968, 0.28, 20.339], [1.198, 7.489, 17.156], [4.973, 5.302, 18.489], [4.16, 0.234, 22.395], [5.529, 0.238, 23.868], [0.326, 5.488, 21.913], [8.298, 1.985, 22.106], [5.529, 7.237, 23.871], [0.957, 9.254, 19.938], [0.326, 8.987, 21.912], [0.99, 5.096, 12.104], [7.936, 2.7, 13.861], [6.826, 5.482, 23.497], [5.576, 8.987, 21.913], [6.75, 7.546, 19.934], [8.354, 5.481, 14.993], [7.971, 3.732, 23.92], [2.051, 2.326, 19.954], [3.096, 3.908, 12.951], [5.622, 3.576, 16.411], [2.223, 0.427, 16.239], [6.955, 10.296, 19.42], [4.652, 6.569, 15.042], [9.609, 10.296, 20.196], [1.166, 6.835, 10.107], [4.218, 8.143, 16.07], [0.723, 9.324, 17.925], [1.496, 4.538, 14.645], [7.027, 10.175, 16.418], [2.264, 5.24, 17.137], [9.664, 4.166, 13.466], [6.507, 6.31, 13.835], [10.337, 7.542, 15.458], [5.549, 4.059, 13.645], [0.852, 2.903, 16.469], [7.204, 7.938, 15.504], [3.461, 3.177, 15.844], [8.522, 1.978, 19.146], [0.284, 10.356, 11.824]]}, "structure_after_r2SCAN": {"cell_angstrom": [10.5, 10.5, 29.0], "elements": "O Si Si O O Si Si O O Si O O Si O O O O O Si O O O O O O O O O Si O O Si O O O Si Si O O O Si O O O Si O O Si O O Si Si Si O Si O O O O Si O O Si Si Si O Si Si O O O O O O Hf O Hf Hf O O O O Hf Hf O Hf O O O O O O Hf Hf O O Hf Hf O O Hf O O Hf Hf O O O O Hf Hf O O Hf O O Hf O O O O O Hf O O Hf O Hf O Hf O O O O Hf O O O Hf O O O O Hf La Sn O O O O O Sn O O La O La La O O O O O La La", "tags": "011101000001011010001111010101010000000011110111101000111001010111011001112211222121221112221211221122122221111211211122121212111222221211221121111111111111111111111", "positions_angstrom": [[0.079, 10.281, 7.431], [6.252, 2.089, 13.732], [7.069, 5.734, 10.6], [0.768, 3.446, 9.56], [1.404, 2.57, 7.227], [7.063, 3.304, 8.87], [5.028, 10.358, 6.795], [2.867, 2.865, 5.117], [10.083, 4.404, 7.451], [9.795, 4.608, 5.839], [2.537, 8.238, 8.199], [8.582, 3.18, 9.473], [1.362, 2.436, 5.606], [8.817, 9.139, 11.711], [4.458, 0.392, 10.652], [9.0, 10.304, 5.272], [7.907, 7.055, 10.218], [5.268, 10.115, 8.374], [1.043, 3.939, 8.027], [8.203, 4.44, 5.488], [8.608, 9.256, 9.041], [5.587, 6.299, 11.192], [10.243, 2.422, 11.659], [1.801, 7.583, 14.993], [4.459, 1.349, 6.492], [-0.024, 9.529, 14.324], [0.972, 0.906, 5.215], [4.185, 8.262, 10.169], [0.024, 10.211, 5.794], [2.807, 6.846, 17.238], [4.045, 9.175, 6.262], [5.036, 1.914, 10.786], [6.815, 3.069, 7.271], [0.403, 8.743, 5.272], [2.076, 5.134, 7.632], [9.358, 0.05, 8.483], [3.682, 5.298, 7.854], [0.218, 3.483, 5.079], [10.279, 6.094, 5.389], [7.656, 1.917, 5.152], [4.121, 6.699, 10.572], [0.76, 7.714, 12.577], [5.402, 1.023, 14.623], [3.84, 2.947, 10.782], [0.621, 7.326, 6.012], [3.89, 5.603, 9.418], [5.808, 1.952, 12.206], [5.082, 9.609, 9.9], [6.497, 9.261, 10.565], [2.228, 7.192, 5.802], [0.43, 7.983, 14.18], [4.264, 2.882, 5.963], [7.805, 0.562, 6.017], [8.265, 0.832, 7.562], [9.942, 2.599, 10.079], [6.132, 2.23, 9.626], [6.713, 4.844, 9.29], [6.435, 10.212, 6.013], [4.238, 3.925, 7.22], [1.299, 6.505, 11.552], [4.31, 6.599, 7.1], [0.722, 9.25, 9.804], [3.308, 7.849, 6.811], [1.545, 3.403, 15.59], [1.074, 7.997, 8.88], [9.933, 1.031, 9.641], [7.058, 3.302, 5.7], [7.999, 8.673, 10.433], [2.977, 6.431, 11.722], [5.545, 3.432, 5.084], [0.199, 7.421, 7.597], [7.668, 4.97, 11.874], [1.108, 6.571, 18.947], [3.806, 3.536, 19.748], [3.798, 3.341, 21.822], [-0.084, 3.344, 23.296], [4.81, 8.546, 19.09], [8.112, 6.326, 16.27], [5.213, 5.096, 21.339], [2.683, 5.091, 21.534], [2.357, -0.16, 23.345], [4.148, -0.143, 19.721], [6.461, 1.59, 22.922], [10.032, 5.079, 19.19], [7.935, 5.092, 21.534], [6.462, 8.59, 22.923], [3.876, 6.652, 19.641], [2.95, 1.766, 18.166], [4.839, 8.578, 17.107], [7.607, 6.84, 23.346], [5.166, 3.344, 23.294], [5.21, 1.594, 21.337], [2.731, 5.14, 18.657], [1.212, 8.589, 22.924], [2.254, 0.95, 13.009], [9.188, 6.96, 19.734], [1.212, 5.09, 22.925], [3.799, 6.842, 21.824], [9.093, 3.409, 19.69], [0.074, 1.245, 18.055], [1.212, 1.59, 22.922], [-0.084, -0.156, 23.296], [5.589, 1.876, 17.191], [9.049, 3.341, 21.822], [9.048, 6.843, 21.823], [-0.085, 6.846, 23.298], [-0.039, 1.595, 21.339], [8.145, 8.141, 17.239], [4.219, 9.065, 14.426], [7.848, 8.455, 19.1], [5.903, 5.017, 19.193], [2.684, 8.59, 21.534], [8.633, 0.366, 16.458], [0.172, 0.281, 16.221], [7.607, -0.16, 23.345], [6.376, 3.095, 19.354], [4.74, 1.753, 19.054], [1.202, 3.886, 19.256], [2.357, 6.838, 23.347], [2.684, 1.593, 21.533], [7.231, 5.304, 17.772], [7.934, 8.592, 21.534], [3.383, 0.431, 14.547], [2.358, 3.34, 23.348], [9.831, 5.562, 17.238], [9.048, -0.158, 21.821], [1.566, -0.26, 19.746], [0.86, 6.834, 16.733], [4.558, 4.683, 17.651], [3.797, -0.158, 21.822], [5.165, -0.155, 23.295], [-0.037, 5.096, 21.34], [7.934, 1.592, 21.532], [5.165, 6.844, 23.298], [0.503, 8.748, 19.347], [-0.038, 8.594, 21.338], [0.622, 5.129, 11.926], [7.826, 2.126, 13.85], [6.462, 5.09, 22.924], [5.212, 8.594, 21.34], [6.332, 7.199, 19.411], [7.886, 5.007, 14.822], [7.608, 3.34, 23.347], [1.412, 1.736, 19.335], [2.079, 3.304, 12.178], [4.767, 3.387, 16.112], [2.166, -0.047, 15.906], [6.526, 9.947, 18.754], [4.297, 5.733, 15.069], [9.222, 9.929, 19.631], [1.107, 6.775, 9.975], [3.805, 7.558, 15.645], [0.381, 8.742, 17.334], [1.143, 4.207, 14.246], [6.675, 9.68, 15.873], [1.817, 4.499, 16.785], [9.311, 3.93, 13.436], [6.044, 5.846, 13.654], [9.945, 7.004, 15.049], [5.603, 3.506, 14.293], [0.424, 2.208, 15.641], [6.793, 7.462, 15.127], [3.057, 2.683, 15.315], [8.188, 1.552, 18.451], [0.26, 10.25, 11.798]]}, "run_times": ["melt and quench of 2 cells with the learned potential PET-MAD, 64 runs (165 atoms): 2,073 to 5,273 s each on 4 vCPUs (AMD EPYC, Intel Xeon).", "r²SCAN relaxation, 128 runs (165 atoms): 131 to 2,076 s each on 16 vCPUs (AMD EPYC, Intel Xeon).", "HSE06 single point, 4 runs (165 atoms): 405 to 463 s each on 16 vCPUs (AMD EPYC)."]}